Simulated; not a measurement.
{"formula": "AgSb2TeSe3", "space_group": "R-3m", "property": "lattice thermal conductivity", "of": {"temperature_K": 600}, "method": {"name": "the phonons' Boltzmann equation with three-phonon, four-phonon and isotope scattering but none by electrons, and wave-like tunnelling between branches, on forces from r²SCAN+rVV10", "program": "The DFT code, phono3py 4.13 and FourPhonon 1.3, with our own scripts for the force constants", "known_error": "In our tests near 300 K, some in PBEsol, crystals that were too anharmonic for this method or had imaginary modes came out at 0.3 to 4 times the measured value."}, "notes": ["Te and Se are ordered here on sites with like surroundings, over which a real sample may mix them at random. The conductivity is the ordered model's. Scattering by disorder is left out, so the disordered alloy's may be several times lower, above all where it mixes unlike masses.", "An element's sites are numbered in the order in which the structure lists them.", "The supercells' electrons are smeared by 0.2 eV, which weakens any anomaly that comes from the Fermi surface.", "Wavevectors q are in the reciprocal axes of the conventional cell.", "The values leave out spin–orbit coupling."], "caution": "Some of these results are doubtful; see the notes after them.", "structure": {"cell": {"a": 8.225, "c": 20.486}, "sites": [["Ag", "6c", 0, 0, 0.3946], ["Sb", "3a", 0, 0, 0], ["Sb", "9d", 0.5, 0, 0.5], ["Te", "6c", 0, 0, 0.2577], ["Se", "18h", 0.1578, 0.8422, 0.0876]], "relaxed_in": "r²SCAN+rVV10", "starting_structure": "a calculated one from the Alexandria database"}, "values": {"conductivity_W_per_m_K": null}, "ground_state": {"method": "r²SCAN+rVV10", "program": "dft", "energy_above_hull_meV_per_atom": 78, "magnetic_order": "none"}, "notes_on_the_results": {"notes": ["The conductivity isn't settled, since in displacements as large as thermal motion's at 600 K the cubic forces are 32.1% of the harmonic ones, and we trust force constants of the lattice at rest only up to 30%. The fitted force constants give no imaginary phonon.", "Its phonons' widths are on average 21.1% of their frequencies, counting none as over 100%, where we trust this perturbation theory only up to 8%. The solution itself came to 0.43 W/(m K), as a mean over directions. That and the figures below may be far off, and count as no values. In our tests, crystals that were too anharmonic mostly came out at 0.4 to 0.9 times their measured conductivities, but CuI at 4 times. The force constants were fitted to the forces in 86 randomly displaced supercells, without the long-range forces of Born charges, which need a gap.", "By direction, the solution came to 0.42 W/(m K) in the plane of a and b, and 0.44 along c.", "In r²SCAN+rVV10 the crystal has no gap, or one of under 0.1 eV. Heat that electrons carry, which is most of a good metal's, is left out, and so is their scattering of phonons. In our test, InAs, InSb and black phosphorus, whose calculated gaps are under 0.1 eV, came within 13% of their measured conductivities. Cu, TiC and θ-TaN came within 15% of the lattice's part in published calculations that have that scattering, but W was 4 times as high. Al was about 2 to 3.5 times as high as published even without it. TiN, HfN, TaC and NbC, which were checked for their high values, were 4 to 9 times as high as published lattice parts.", "The heat capacity is 1.44 MJ/(m³ K). In displacements as large as classical thermal motion's, the cubic forces are 32% of the harmonic ones. The strongest bonds set that figure, which says little of a loosely held atom. Over all the modes, most of which carry little heat, the phonons' widths are on average 21.1% of their frequencies. Four-phonon collisions make 23% of the scattering of those that carry the heat.", "Half of the heat is carried by phonons below 18 cm⁻¹, and nine tenths below 88, in a spectrum that reaches 204. Half is carried by free paths of over 5.4 nm, in modes that hold 0.64% of the heat capacity. Half is carried by phonons that are faster than 1.2 km/s, and half by those that live longer than 3.0 ps. These medians follow whichever modes still carry the heat, so more scattering can raise them.", "By frequency, in steps of 20 cm⁻¹ from zero, the shares of the heat are 54, 20, 8, 6, 4 and 4%, with 5% above 120. By branch, counted from the lowest at each wavevector, the first 6 carry 23, 28, 16, 2, 5 and 2%, and the other 36 together 24%.", "These are the 8 modes with the largest shares of the heat on this mesh of 729 wavevectors, each with its number of equivalent wavevectors, its frequency, speed and lifetime, and their joint share: branch 3 at q = (1/9, 0, 0), ×6, 18 cm⁻¹, 3.3 km/s, 6.7 ps, 7.2%; branch 2 at q = (1/9, 0, 0), ×6, 7 cm⁻¹, 1.5 km/s, 29 ps, 6.0%; branch 1 at q = (1/9, 0, 0), ×6, 5 cm⁻¹, 1.2 km/s, 30 ps, 4.2%; branch 2 at q = (0, 1/9, 1/3), ×6, 11 cm⁻¹, 1.4 km/s, 16 ps, 2.7%; branch 2 at q = (1/9, 0, 1/3), ×6, 11 cm⁻¹, 1.5 km/s, 12 ps, 2.5%; branch 1 at q = (1/9, 1/9, 1/3), ×12, 13 cm⁻¹, 1.6 km/s, 6.6 ps, 2.3%; branch 2 at q = (1/9, 1/9, 1/3), ×12, 13 cm⁻¹, 1.4 km/s, 7.2 ps, 2.2%; branch 3 at q = (0, 0, 1/3), ×2, 18 cm⁻¹, 3.1 km/s, 5.6 ps, 2.1%. The modes nearest Γ also stand for the longer waves that the mesh misses, so their shares, and those of the lowest frequencies, depend on the mesh. The four-phonon rates are sampled at random, so the lifetime and share of a mode that is scattered mostly that way can be far off.", "It would be 11% higher without four-phonon scattering, the same with one isotope of each element, and the same by relaxation times, which treat every collision as resisting the flow. Tunnelling between modes gives 65% of it, or 0.28 W/(m K), which is left out of the shares of the heat above. Our own correction for the longest sound waves, which phono3py's mesh samples poorly, gives 5% of the conductivity. In grains of 100 nm, whose walls scatter every phonon, it is 0.41 W/(m K), or 95% as much. That includes 0.28 W/(m K) of tunnelling, which was calculated again with the walls' scattering added to the modes' widths. Of the heat in those grains, tunnelling aside, half is carried below 20 cm⁻¹ and nine tenths below 95, and the lowest three branches carry 63%. With tunnelling, the conductivity within such a grain is 0.41 W/(m K) along a, 0.41 along b and 0.42 along c. Tunnelling isn't calculated again for the mean values without four-phonon scattering and with one isotope of each element, but is held at 0.28 W/(m K).", "By the fitted force constants, the lowest optical mode at Γ is 31 cm⁻¹, with 48% of its kinetic energy on Sb (31% on Sb2 and 17% on Sb1), 29% on Te and 21% on Se; and the lowest mode of the waves that double the cell, at q = (1/2, 0, 1/2), is 14 cm⁻¹, with 36% of its kinetic energy on Sb (20% on Sb2 and 17% on Sb1), 26% on Ag, 21% on Te and 17% on Se. Under 40 cm⁻¹ the fit can be off by tens of cm⁻¹, and can hide a weak instability. A mode can be low because its atoms are heavy, so these shares needn't show which atom is held most loosely.", "At 600 K its phonons are strongly damped. Heat then also shifts their frequencies, which is left out, and can change the value by a third or more.", "In its harmonic spectrum, by frozen waves, a mode at Γ or on the zone's boundary is too soft, beside the calculation's noise, to be sure of its frequency or that it's real."]}, "run_times": {"this_property": ["Drawing of randomly displaced supercells: 1 s on 4 vCPUs (Intel Xeon).", "r²SCAN+rVV10 single point, 90 runs: from 17 s (42 atoms, 18 k-points) to 2.0 min (42 atoms, 50 k-points) on 16 vCPUs, summing to 68 min.", "phono3py and FourPhonon, phonon Boltzmann transport with three-phonon scattering and randomly sampled four-phonon processes, after a fit of force constants to given forces (14 atoms, 729 three-phonon q-points): 4.8 min on 16 vCPUs (AMD EPYC).", "Together these used 19 vCPU-hours."]}}